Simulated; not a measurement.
{"compound": "Fe(C12H12)", "formula": "C12H12Fe", "g_per_mol": 212.1, "ligands_with_charges_guessed_from_their_bond_lengths": {"C12H12": "c1c[cH-]c(CCc2ccc[cH-]2)c1, bound by 10 C"}, "crystal": "The start is a measured structure (at 100 K, deuterated, Gilroy et al., 2012, doi:10.1039/c1sc00566a; COD 1515140). As it's used here, it's in Pbca and is made of molecules, with 8 C12H12Fe in a primitive cell.", "method": "Plane-wave PAW DFT in VASP 6.6.1, at 520 eV, without spin–orbit coupling. rev-vdW-DF2 relaxed the crystal, with its cell and in its starting symmetry unless a mode at Γ proved clearly unstable, and the free molecule. r²SCAN-D4, r²SCAN+rVV10 and, in all but the dearest crystals, PBE0-D4 are single points on those structures. The compound is taken to stay this crystal and to evaporate whole: melting, other crystal forms, the loss of a ligand and decomposition weren't calculated, so a value doesn't show that it can be sublimed. Each molecule is in a cube that keeps it over 9 Å from its images, with a dipole correction. The crystal's k-mesh is 2×2×1 for its energies, in a primitive cell of 7.4×12.3×19.3 Å, and repeats over at least 10.5 Å for its relaxation. PBE0's exact exchange is cut off at 7 Å in both phases. No larger or smaller molecule was tried in the vapour. Its vibrations weren't calculated, so it has no vapour pressure, and the crystal's stability is untested.", "known_errors": ["In a check against measurements, rev-vdW-DF2 met our marks for enthalpies and temperatures, but missed our mark for changes between like compounds. They're mostly halides, carbonyls, cyclopentadienyls and β-diketonates, with no amide or alkoxide. Some vibrations, single points and gases' shapes were redone after its first scores.", "On 69 measured crystals the enthalpy's mean error was 13% in rev-vdW-DF2, 13% in r²SCAN-D4, 19% in r²SCAN+rVV10 and 11% in PBE0-D4, with biases of +8%, +3%, +17% and +3%. Part of that is the measurements', as two of one compound differ by 13% on average, in the 39 that have several. In rev-vdW-DF2 the change between 92 like pairs was off by 14 kJ/mol (81% of its mean size), with the right sign in 40 of the 53 changes of 10 kJ/mol or more.", "On 29, the kelvins at which a measured pressure is reached were off by 8%, 12%, 8% and 12%, in that order of methods, and the pressures by a mean 1.0, 1.6, 1.0 and 1.7 powers of ten. For the 16 metal-organics, hypothetical packings included, log10 of the calculated pressure over the measured one averaged +1.2, +1.9, +0.1 and +2.4, and 9 M(acac)3's entropies of sublimation were 12 to 20% too high, which r²SCAN+rVV10's high enthalpies offset.", "Hypothetical packings were off by 24% in 25 enthalpies and 15% in 6 temperatures, in rev-vdW-DF2. The worst temperature, ZrBr4's, was off by -44%.", "A second DFT program, our DFT code, repeated 44 early crystals' static energies on the same structures. It differed by a mean 1.5% in r²SCAN+rVV10, but was always lower in rev-vdW-DF2: by 4 to 7% for compounds with carbon, and by up to 18% for halides.", "In small crystals, 680 eV (six tested) or finer grids (five) moved the static energies by 0.6% at most. Another 3 Å on the least vacuum and the mesh's least repeat (eleven) moved them by up to 0.3%, or 2% in SbI3. A larger cell for the vibrations moved six crystals' entropies by up to 1.6%, and their lowest optical modes by up to 7%, but in 39 whose first cell had forces of over 0.04 eV/Å it moved the entropy by up to 6%, and in 17 of those a low mode by 10 to 58%. ", "For a random 30 early molecules of over 35 atoms, a longer search of the gas's shapes, from another seed, gained at most 0.6 kJ/mol (0.3% of the static energy). "], "spin": {"net_unpaired_electrons": "0", "about": "No other spin of the crystal's own molecule was calculated."}, "sublimation": [{"change": "Fe(C12H12), crystal → Fe(C12H12), gas", "static_energy_kJ_per_mol": {"rev-vdW-DF2": 92.5, "r²SCAN-D4": 85.1, "r²SCAN+rVV10": 98.1, "PBE0-D4": 82.9, "range": "15.2 kJ/mol, 17% of their mean size"}, "enthalpy_at_298_K_kJ_per_mol_guessed_as_2RT_less": {"rev-vdW-DF2": 87.6, "r²SCAN-D4": 80.2, "r²SCAN+rVV10": 93.2, "PBE0-D4": 77.9, "range": "15.3 kJ/mol, 18% of their mean size"}}], "parts_of_the_first_static_energy_kJ_per_mol": {"parting_the_rigid_molecules_in_rev-vdW-DF2": 93.9, "their_relaxing_in_the_gas_in_rev-vdW-DF2": -1.4, "the_D4_term_of_r²SCAN-D4": 52.4, "the_D4_term_of_PBE0-D4": 86.2}, "in_rev-vdW-DF2": {"mean_bonds_Å": {"measured": {"Fe–C": 2.037}, "relaxed_crystal": {"Fe–C": 2.025}, "gas": {"Fe–C": 2.026}}, "crystal": {"density_g_per_cm3": 1.616, "short_contacts_between_molecules_Å": {"C···H": 2.6, "H···H": 2.29, "C···C": 3.59, "Fe···C": 3.94}, "space_group": "Pbca", "hall_symbol": "-P 2ac 2ab", "cell_Å_and_degrees": [7.362, 12.277, 19.286, 90.0, 90.0, 90.0], "fractional_sites": "Fe 0.4978 0.1254 0.8927; C 0.3940 0.3437 0.8506; C 0.4949 0.2940 0.7873; C 0.2632 0.0821 0.9433; C 0.3893 0.1296 0.9913; C 0.6436 0.0101 0.8379; C 0.7611 0.0741 0.8811; C 0.2308 0.1597 0.8886; C 0.4343 0.2363 0.9666; C 0.5467 0.0831 0.7929; C 0.7375 0.1867 0.8626; C 0.3404 0.2550 0.9019; C 0.6008 0.1933 0.8090; H 0.4869 0.3999 0.8777; H 0.2767 0.3933 0.8337; H 0.3956 0.2683 0.7478; H 0.5829 0.3560 0.7628; H 0.2041 0.0011 0.9475; H 0.4443 0.0897 0.0372; H 0.6295 0.9218 0.8388; H 0.8518 0.0439 0.9213; H 0.1464 0.1462 0.8429; H 0.5332 0.2914 0.9898; H 0.4414 0.0608 0.7557; H 0.8031 0.2550 0.8885"}, "gas": {"Fe(C12H12)": {"search": "The learned potential OrbMol-v2 relaxed 8 shaken starts, with any groups turned, and no other isomer tried. DFT relaxed the shape that it has in the crystal's start, and the potential's lowest. They ended within 0.3 kJ/mol.", "ligand_atoms_at_bonding_distance": "Fe has 10 C", "dipole_D": 0.62, "structure_Å": "Fe 0.021 0.271 -0.405; C 0.639 -1.091 2.072; C -0.837 -1.463 1.747; C 1.741 -0.186 -1.440; C 1.893 1.069 -0.768; C -1.780 0.389 -1.413; C -1.640 1.483 -0.499; C 1.413 -1.180 -0.456; C 1.657 0.851 0.629; C -1.655 -0.826 -0.665; C -1.431 0.941 0.815; C 1.324 -0.539 0.832; C -1.405 -0.498 0.718; H 0.657 -0.306 2.845; H 1.175 -1.959 2.495; H -0.873 -2.476 1.314; H -1.443 -1.495 2.669; H 1.858 -0.361 -2.507; H 2.145 2.020 -1.232; H -1.952 0.466 -2.484; H -1.689 2.540 -0.751; H 1.198 -2.228 -0.661; H 1.652 1.615 1.405; H -1.669 -1.835 -1.076; H -1.253 1.521 1.719"}}}, "run_times": ["r²SCAN single point on a molecule, to choose its spin, in VASP (25 atoms): 72 s on 16 vCPUs (AMD EPYC).", "rev-vdW-DF2 relaxation of a crystal and its cell in VASP (200 atoms): 3,449 s on 16 vCPUs (AMD EPYC).", "single points on a crystal, up to r²SCAN+rVV10, in VASP (200 atoms): 588 s on 16 vCPUs (AMD EPYC).", "single points on a crystal, up to PBE0, in VASP (200 atoms): 6,357 s on 32 vCPUs (AMD EPYC).", "rev-vdW-DF2 single point on a molecule in its crystal's shape, in VASP (25 atoms): 100 s on 16 vCPUs (AMD EPYC).", "a search of a molecule's shapes, with the learned potential OrbMol-v2 (25 atoms): 19 s on 8 vCPUs (Intel Xeon).", "rev-vdW-DF2 relaxation of a molecule in VASP, 2 runs (25 atoms): 366 to 543 s each on 16 vCPUs (AMD EPYC, Intel Xeon).", "single points on a molecule, up to r²SCAN+rVV10, in VASP (25 atoms): 347 s on 16 vCPUs (AMD EPYC).", "single points on a molecule, up to PBE0, in VASP (25 atoms): 147 s on 16 vCPUs (AMD EPYC)."]}